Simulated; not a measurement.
{"formula": "LaCu2In5", "space_group": "Immm", "property": "orbital make-up of the electronic states", "method": {"name": "r²SCAN, with Löwdin's projections of the states", "program": "our DFT code", "known_error": "In our tests on 61 crystals, our DFT code and VASP agreed within 0.05 eV on a centre and 1 point on a share nine times in ten, but another choice of orbitals often changes a share by 10 to 60% of itself, and typically moves a centre by 0.1 eV, or by 0.3 for an early metal's d and 0.7 for a metal's p."}, "notes": ["Our DFT code projects the states on free atoms' orbitals, made orthogonal by Löwdin's method, and our own script averages over energy, so counts and shares are approximate.", "A shell's centre is the mean energy of the middle 80% of its filled states, over all its element's atoms, and its marks are the means around their 10% and 90% points. Its count includes its share of the bonds, so a formally empty shell has one too.", "Energies are from the Fermi level, and states are counted down to −12 eV, or −17 for La 5d, In 5s and In 5p. A shell may have gaps between its marks, so its centre is a mean and needn't be a level. Weight in a distant band can pull a mark far out, and the centre too.", "Densities of states are of both spins, and are converged to about 5%, except beside narrow peaks and in dips. Those at the Fermi level are averaged over about 0.1 eV, so beside a steep edge they take in its tail.", "The rest of the states lies in shells that aren't named, such as most elements' outer s, or in no orbital, as between the atoms. Most metals' empty p shells aren't projected on, so their neighbours' counts and shares take in part of that weight.", "The d shell of La is wide enough to take in part of the neighbours' states, so its weight in the filled states and at the Fermi level can be too high.", "The f shell of La is empty in the free atom, so its count is mixed in from other states, and its weight in the filled states and at the Fermi level depends much on the projection.", "These states are calculated without spin–orbit coupling, which would split In 5p."], "values": {"filled_shells": {"La 5d": {"electrons_per_atom": 2.1, "centre_eV": -2.22, "lower_mark_eV": -6.0, "upper_mark_eV": -0.4}, "La 4f": {"electrons_per_atom": 0.2, "centre_eV": -1.22, "lower_mark_eV": -3.9, "upper_mark_eV": -0.1}, "Cu 3d": {"electrons_per_atom": 9.7, "centre_eV": -3.62, "lower_mark_eV": -4.2, "upper_mark_eV": -2.9}, "In 5s": {"electrons_per_atom": 1.1, "centre_eV": -5.92, "lower_mark_eV": -9.3, "upper_mark_eV": -1.8}, "In 5p": {"electrons_per_atom": 2.2, "centre_eV": -3.57, "lower_mark_eV": -7.9, "upper_mark_eV": -0.9}}, "states_at_the_fermi_level_per_eV_per_atom": 0.29, "mean_states_per_eV_per_atom_in_ranges_from_the_fermi_level": {"−1.5 to 0 eV": 0.34, "−0.3 to 0 eV": 0.31, "0 to 0.3 eV": 0.3, "0 to 1.5 eV": 0.98}, "shares_at_the_fermi_level_percent": {"In 5p": 43, "La 5d": 22, "In 5s": 15, "La 4f": 7, "Cu 3d": 6, "the rest": 8}, "states_at_the_fermi_level_per_eV_per_atom_of_its_element": {"La 5d": 0.5, "La 4f": 0.16, "Cu 3d": 0.064, "In 5s": 0.069, "In 5p": 0.2}}, "structure": {"cell": {"a": 4.356, "b": 7.707, "c": 10.642}, "sites": [["La", "2a", 0, 0, 0], ["Cu", "4j", 0.5, 0, 0.253], ["In", "2d", 0.5, 0, 0.5], ["In", "8l", 0, 0.1963, 0.3485]], "relaxed_in": "r²SCAN", "starting_structure": "a calculated one from the Alexandria database"}, "ground_state": {"method": "r²SCAN", "program": "our DFT code", "energy_above_hull_meV_per_atom": 48, "magnetic_order": "none"}, "notes_on_the_results": {"notes": ["Within 1.5 eV of the Fermi level the density of states, per eV and atom and averaged over about 0.1 eV, is highest (4.29) at the upper end of that range. Within 1.5 eV of the Fermi level it is lowest (0.29) at +0.10 eV."]}, "run_times": {"this_property": ["Our DFT code, r²SCAN single point with density of states (8 atoms, 9×9×9 k-mesh, 17×17×17 k-mesh for the density of states): 64 s on 16 vCPUs (AMD EPYC)."]}}